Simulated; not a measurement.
{"formula": "FeSO4", "space_group": "Pnma", "property": "refractive index and optical absorption", "method": {"name": "r²SCAN+U by independent particles, moved to HSE06's gap, without excitons, local fields, phonons or spin–orbit coupling", "program": "dft", "known_error": "We have no test on magnets, and in our tests on 54 other crystals with direct gaps over 1.2 eV, it missed the refractive index measured below the gap by 3% on average."}, "notes": ["In a magnet one shift for all transitions is crude, and those within an ion's own shell, which colour many such crystals, are missing.", "The onsets share the error of HSE06's gap. In our tests on 44 magnetic insulators of 3d metals, HSE06 missed the measured gap, mostly an edge of absorption, by 0.7 eV on average, and was usually too wide.", "The remaining notes are on the crystal's structure and ground state.", "In our tests on oxides, the gap in r²SCAN with a U missed measured ones by 0.5 eV on average, and was about as often too wide as too narrow.", "r²SCAN+U can choose the wrong magnetic order, or give one to a crystal that really has none."], "caution": "Some of these results are doubtful; see the notes after them.", "structure": {"cell": {"a": 8.752, "b": 6.8, "c": 4.808}, "sites": [["Fe", "4a", 0, 0, 0], ["S", "4c", 0.1777, 0.25, 0.4769], ["O", "4c", 0.1217, 0.25, 0.7682], ["O", "4c", 0.3488, 0.25, 0.4685], ["O", "8d", 0.1255, 0.0701, 0.3377]], "relaxed_in": "r²SCAN+U (U = 2.5 eV on Fe)", "starting_structure": "a measured one from the Crystallography Open Database"}, "values": {"refractive_index_at_long_wavelengths": 1.7, "electronic_permittivity": 2.89, "refractive_index_at_589_nm": 1.72, "refractive_index_at_589_nm_by_polarisation": {"along a": 1.71, "along b": 1.72, "along c": 1.72}, "birefringence_at_long_wavelengths": 0.013, "birefringence_at_589_nm": 0.013, "abbe_number": 56, "onset_of_direct_absorption_at_1_per_μm_eV": 5.49, "onset_above_band_gap_eV": 1.24, "onset_of_direct_absorption_at_10_per_μm_eV": 6.05, "direct_absorption_at_589_nm_per_μm": 0, "efficiency_of_an_ideal_solar_cell_0.5_μm_thick_by_direct_absorption_percent": 0.0}, "ground_state": {"method": "r²SCAN+U", "program": "dft", "energy_above_hull_meV_per_atom": 0, "magnetic_order": "antiferromagnetic"}, "notes_on_the_results": {"notes": ["Every transition is moved up by 0.72 eV, which makes the least direct gap 4.25 eV, as in HSE06. That is also its band gap.", "The transition across r²SCAN+U's least direct gap, at Γ, is forbidden or nearly so: its Kane energy 2|p|²/m is under 0.01 eV. No transition at that point up to 3.0 eV higher has a mean Kane energy of 1 eV.", "Direct absorption that is under 1 per μm, but can still matter in a thick piece, begins at the least direct gap of 4.25 eV.", "Some polarisation reaches 1 per μm at 4.32 eV, but from 4.63 to 5.48 eV none does, and only at 5.61 eV do they all. By axis, it is first reached at 4.58 eV along a, 5.48 eV along b and 4.32 eV along c. In between, the strongest absorption falls back to 0.00 per μm, at 4.78 eV.", "Up to 11 eV, the mean ε₂, smoothed, has peaks of 1.1 at 6.4 eV and 1.1 at 7.4 eV.", "A weaker band lies below the main absorption, and the onset at 1 per μm may be either's."]}, "run_times": {"this_property": ["HSE06 single point with band energies (24 atoms, 24 k-points, bands at 4 k-points, spin-polarised): 89 s on 16 vCPUs (AMD EPYC).", "r²SCAN+U single point with independent-particle optics, 2 runs (24 atoms, 144 k-points, spin-polarised): 56 s (1 k-point for the optics, 60 empty bands) and 14 min (85 empty bands) on 16 vCPUs (AMD EPYC).", "Together these used 4.4 vCPU-hours."]}}